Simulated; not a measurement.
{"formula": "NaTl2YCl6", "space_group": "R-3", "property": "band gap", "method": {"name": "HSE06, without phonons or spin–orbit coupling, but for the values that name the coupling", "program": "dft", "known_error": "In our tests on ten halides of Tl or Pb, HSE06 without spin–orbit coupling missed the measured gap by 0.3 eV on average, either way."}, "notes": ["The change that spin–orbit coupling makes to the gap is from HSE06 made self-consistent with it.", "In our tests on five halides of Tl or Pb, HSE06's gap with the coupling was 0.4 to 1.0 eV narrower than the measured one.", "Coordinates of k are in the reciprocal axes of the conventional cell."], "structure": {"cell": {"a": 7.478, "c": 17.432}, "sites": [["Na", "3a", 0, 0, 0], ["Tl", "6c", 0, 0, 0.2517], ["Y", "3b", 0, 0, 0.5], ["Cl", "18f", 0.0116, 0.4297, 0.2517]], "relaxed_in": "r²SCAN+rVV10", "starting_structure": "a calculated one, made by putting other elements into a structure from the Materials Project or the Crystallography Open Database and relaxing it with the learned potential PET-OMat"}, "values": {"band_gap_eV": 5.16, "gap_type": "direct", "valence_top_at": "zone-boundary point k = (0, 0, 1.5)", "conduction_bottom_at": "zone-boundary point k = (0, 0, 1.5)", "least_direct_gap_eV": 5.16, "band_gap_with_spin_orbit_eV": 4.93, "least_direct_gap_with_spin_orbit_eV": 4.93}, "ground_state": {"method": "r²SCAN+rVV10", "program": "dft", "energy_above_hull_meV_per_atom": 22, "band_gap_eV": 4.51, "band_gap_with_spin_orbit_eV": 4.26, "magnetic_order": "none"}, "notes_on_the_results": {"notes": ["The remaining notes are on the crystal's structure and ground state.", "Another structure of this formula, one from Alexandria in space group P2_1/c, lies 11 meV per atom below the crystal."]}, "run_times": {"this_property": ["HSE06 single point with band energies, 2 runs (10 atoms): 19 s (3×3×3 k-mesh, bands at 3 k-points) and 46 s (16 k-points, bands at 1 k-point) on 16 vCPUs (Intel Xeon).", "HSE06+SOC single point with band energies (10 atoms, 16 k-points, bands at 1 k-point): 50 s on 16 vCPUs (Intel Xeon).", "Together these used 31 vCPU-minutes."]}}